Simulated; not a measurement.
{"formula": "MgTiMoO6", "space_group": "P4_2nm", "property": "electric field gradients and quadrupole couplings", "method": {"name": "r²SCAN", "program": "dft", "known_error": "In our tests on 74 crystals, 83 quadrupole couplings of various elements lay typically 10% from the measured ones, and within 25% four times in five, though small ones can be far off."}, "notes": ["The gradients are for atoms at rest. Vzz is the tensor's principal value of largest size. A coupling is the size of eQVzz/h, for the isotope's tabulated quadrupole moment Q (Stone, IAEA, INDC(NDS)-0833, 2021). A site's number counts its element's sites in the structure's order.", "The remaining notes are on the crystal's structure and ground state.", "The gap in r²SCAN is typically 20 to 30% too narrow, by our tests."], "values": {"sites": {"Mg": {"Vzz_1e21_V_per_m2": -0.42, "asymmetry": 0.79, "isotope": "25Mg", "quadrupole_coupling_size_MHz": 2.02, "highest_NQR_line_MHz": 0.554}, "Ti": {"Vzz_1e21_V_per_m2": -0.79, "asymmetry": 0.72, "Vzz_axis": "along c", "isotope": "49Ti", "quadrupole_coupling_size_MHz": 4.72, "highest_NQR_line_MHz": 0.956}, "Mo": {"Vzz_1e21_V_per_m2": -2.5, "asymmetry": 0.61, "isotope": "95Mo", "quadrupole_coupling_size_MHz": 1.33, "highest_NQR_line_MHz": 0.375}, "O1": {"Vzz_1e21_V_per_m2": 1.03, "asymmetry": 0.29, "isotope": "17O", "quadrupole_coupling_size_MHz": 0.64, "highest_NQR_line_MHz": 0.189}, "O2": {"Vzz_1e21_V_per_m2": -2.5, "asymmetry": 0.56, "isotope": "17O", "quadrupole_coupling_size_MHz": 1.55, "highest_NQR_line_MHz": 0.44}, "O3": {"Vzz_1e21_V_per_m2": 2.8, "asymmetry": 0.64, "isotope": "17O", "quadrupole_coupling_size_MHz": 1.73, "highest_NQR_line_MHz": 0.487}}}, "structure": {"cell": {"a": 4.651, "c": 8.913}, "sites": [["Mg", "2a", 0, 0, 0], ["Ti", "2a", 0, 0, 0.3303], ["Mo", "2a", 0, 0, 0.6665], ["O", "4c", 0.1876, 0.1876, 0.5017], ["O", "4c", 0.2017, 0.2017, 0.8175], ["O", "4c", 0.2065, 0.2065, 0.1747]], "relaxed_in": "r²SCAN", "starting_structure": "a calculated one from the Alexandria database"}, "ground_state": {"method": "r²SCAN", "program": "dft", "energy_above_hull_meV_per_atom": 78, "magnetic_order": "none"}, "run_times": {"this_property": ["r²SCAN single point with electric field gradients (18 atoms, 192 k-points): 18 s on 4 vCPUs (AMD EPYC)."]}}